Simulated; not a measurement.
{"formula": "ScTi2Te4", "space_group": "C2/m", "property": "magnetic ground state among collinear orders", "method": {"name": "r²SCAN+rVV10", "program": "dft", "known_error": "On metals with no moment on V to Ni or in an f shell in our tests, it told rightly whether a magnet has a net moment or is an antiferromagnet in 4 of 7, gave moments to 7 of 18 that have no magnetic order, and made weak magnets' moments several times too large. Its competing phases and elements may have used any of our builds. Put on one zero, their energies agreed within 0.13 meV per atom in nine of ten, but about one magnetic run in fifty ended in another state."}, "notes": ["The moments are spins alone, and a site's is that within a sphere whose radius is about 0.4 of its atom's shortest bond.", "A label such as Te1 counts that element's sites, in the structure's order.", "The values with spin–orbit coupling rest on a further run, with no atom moved and the spins started along c. All the others leave it out.", "r²SCAN+rVV10 can give a metal moments that are too large, or that the real one lacks, and can choose the wrong order."], "caution": "Some of these results are doubtful; see the notes after them.", "values": {"magnetic_order": "antiferromagnetic", "kind_of_order_is_decided_in_this_method": false, "net_moment_μB_per_formula_unit": 0.0, "site_moments_μB": {"Ti": [1.11, -1.11], "Te1": [0.05, -0.05]}, "with_spin_orbit": {"sizes_of_spin_moments_μB": {"Ti": 1.11}}, "without_it_on_the_same_k_points": {"sizes_of_spin_moments_μB": {"Ti": 1.11}}, "list_of_orders": [{"order": "the ground state's order (spins opposed in none of the Ti–Ti pairs at 3.48 Å, none at 4.59 Å and 1/3 at 6.57 Å)", "energy_meV_per_magnetic_atom": -2.6}, {"order": "parallel spins", "energy_meV_per_magnetic_atom": 0}, {"order": "spins opposed in none of the Ti–Ti pairs at 3.48 Å, all at 4.59 Å and none at 6.57 Å", "energy_meV_per_magnetic_atom": 0.1}, {"order": "spins opposed in 1/4 of the Ti–Ti pairs at 3.48 Å, 1/4 at 4.59 Å and 5/6 at 6.57 Å", "energy_meV_per_magnetic_atom": 5.7}, {"order": "spins opposed in all of the Ti–Ti pairs at 3.48 Å, none at 4.59 Å and 2/3 at 6.57 Å (0.7 μB on Ti)", "energy_meV_per_magnetic_atom": 89}]}, "structure": {"cell": {"a": 14.841, "b": 3.942, "c": 7.012, "beta": 116.63}, "sites": [["Sc", "2a", 0, 0, 0], ["Ti", "4i", 0.253, 0, 0.2981], ["Te", "4i", 0.1137, 0, 0.458], ["Te", "4i", 0.3602, 0, 0.0256]], "relaxed_in": "r²SCAN+rVV10", "starting_structure": "a calculated one from the Alexandria database"}, "ground_state": {"method": "r²SCAN+rVV10", "program": "dft", "energy_above_hull_meV_per_atom": 7}, "notes_on_the_results": {"notes": ["By their coarse meshes of k-points, the list's energies can be several meV off.", "The magnetic order is undecided, since the lowest states are too close to rank with confidence. One of them has a net moment of 2.7 μB per formula unit, and the values are for another. Spins are parallel out to 4.59 Å, and opposed in 1/3 of the Ti–Ti pairs at 6.57 Å and in all at 6.76 Å. The spins form alternating (100) layers, 6.6 Å apart.", "This is the lowest state found from 14 collinear starts. The list's distances and energies, per Ti, are from rougher runs with fewer k-points, on the structure relaxed from parallel spins. With the full k-points, and relaxed only where that promised a gain, this state lies 3.8 meV per Ti below parallel spins. Relaxing this order promised next to no gain, so its structure is the one to which the parallel start relaxed. The list leaves out further states, from +9.5 up."]}}